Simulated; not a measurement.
{"formula": "Ba6Mn5O16", "space_group": "Cmce", "property": "orbital make-up of the electronic states", "method": {"name": "r²SCAN+U (U = 1.7 eV on Mn), with Löwdin's projections of the states", "program": "our DFT code", "known_error": "In our tests on eleven compounds of Cr to Ni, VASP's U, which acts on other orbitals than our DFT code's, gave the d states 1 to 9 points more of the valence edge, in one made the lowest empty state another band's, and moved the d states' centre up by up to 0.4 eV and the anion's p down by up to 0.6 in the five where those were compared, while another choice of orbitals often changes a share by 10 to 60% of itself."}, "notes": ["Our DFT code projects the states on free atoms' orbitals, made orthogonal by Löwdin's method, and our own script averages over energy, so counts and shares are approximate.", "A shell's centre is the mean energy of the middle 80% of its filled states, over all its element's atoms, and its marks are the means around their 10% and 90% points. Its count includes its share of the bonds, so a formally empty shell has one too.", "What a shell has below the lowest energy that is counted, as in the 2s bands of N, O and F, is left out, so its count can be short.", "Energies are from the valence-band top, and states are counted down to −12 eV, or −17 for Ba 5p. A shell may have gaps between its marks, so its centre is a mean and needn't be a level. Weight in a distant band can pull a mark far out, and the centre too.", "The U lowers the filled states of the shell that it acts on and raises the empty ones, so these figures depend on its size.", "The shares of the highest filled and the lowest empty state are means over any states that are degenerate with them. Those within 0.3 eV can differ, since a flatter band nearby can outweigh that state.", "The rest of the states lies in shells that aren't named, such as most elements' outer s, or in no orbital, as between the atoms. Most metals' empty p shells aren't projected on, so their neighbours' counts and shares take in part of that weight.", "The empty d shell of Ba is projected on for the shares, and not for the counts.", "The d shell of Ba is wide enough to take in part of the neighbours' states, so its weight in the filled states can be too high.", "These states are calculated without spin–orbit coupling, which would split Ba 5p.", "The remaining notes are on the crystal's structure and ground state.", "In our tests on oxides, the gap in r²SCAN with a U missed measured ones by 0.5 eV on average, and was about as often too wide as too narrow.", "r²SCAN+U can choose the wrong magnetic order, or give one to a crystal that really has none."], "caution": "The crystal's structure or ground state is in some doubt; see the notes after the results.", "structure": {"cell": {"a": 5.716, "b": 13.167, "c": 20.071}, "sites": [["Ba", "8f", 0, 0.0838, 0.322], ["Ba", "8f", 0, 0.1239, 0.8363], ["Ba", "8f", 0, 0.1452, 0.5222], ["Mn", "4a", 0, 0, 0], ["Mn", "8f", 0, 0.121, 0.0928], ["Mn", "8f", 0, 0.2543, 0.6885], ["O", "8e", 0.25, 0.2399, 0.25], ["O", "8f", 0, 0.0891, 0.1841], ["O", "8f", 0, 0.1169, 0.684], ["O", "8f", 0, 0.1451, 0.9984], ["O", "16g", 0.2164, 0.2241, 0.1151], ["O", "16g", 0.2232, 0.0183, 0.069]], "relaxed_in": "r²SCAN+U (U = 1.7 eV on Mn)", "starting_structure": "a measured one from the Crystallography Open Database"}, "values": {"filled_shells": {"Ba 5p": {"electrons_per_atom": 5.9, "centre_eV": -10.67, "lower_mark_eV": -11.0, "upper_mark_eV": -9.5}, "Mn 3d": {"electrons_per_atom": 4.8, "centre_eV": -3.66, "lower_mark_eV": -5.3, "upper_mark_eV": -1.0}, "O 2p": {"electrons_per_atom": 5.1, "centre_eV": -2.19, "lower_mark_eV": -4.6, "upper_mark_eV": -0.4}}, "shares_within_0.3_eV_of_the_valence_band_top_percent": {"O 2p": 84, "Mn 3d": 11, "Ba 5d": 3, "the rest": 2}, "shares_within_0.3_eV_of_the_conduction_band_bottom_percent": {"Mn 3d": 61, "O 2p": 30, "Ba 5d": 4, "the rest": 5}, "shares_of_the_highest_filled_state_percent": {"O 2p": 81, "Mn 3d": 15, "Ba 5d": 1, "the rest": 3}, "shares_of_the_lowest_empty_state_percent": {"Mn 3d": 61, "O 2p": 30, "Ba 5d": 5, "the rest": 4}}, "ground_state": {"method": "r²SCAN+U", "program": "our DFT code", "energy_above_hull_meV_per_atom": 0, "magnetic_order": "antiferromagnetic"}, "notes_on_the_results": {"notes": ["The highest energy at which Ba 5p holds most of the states is −10.18 eV, and the next band begins 4.15 eV above that.", "The remaining notes are on the crystal's structure and ground state.", "In rougher runs, whose k-points may differ, another magnetic order has nearly the lowest one's energy, and a gap in r²SCAN+U that is about 0.3 eV narrower."]}, "run_times": {"this_property": ["Our DFT code, r²SCAN+U single point with density of states, 2 runs (108 atoms, 45 k-points, 150-point k-mesh for the density of states, spin-polarised): 13 to 16 min each on 32 vCPUs (AMD EPYC).", "Of these, the runs added for the analysis of the shells (methods run: r²SCAN+U) used 6.7 vCPU-hours.", "Of these, the runs added for the analysis of the band edges (methods run: r²SCAN+U) used 8.4 vCPU-hours.", "A calculation may also rest on runs that weren't added for it."]}}